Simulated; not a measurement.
{"formula": "C16H12Cl3NO3", "space_group": "P-1", "property": "refractive index and optical absorption", "method": {"name": "r²SCAN+rVV10 by independent particles, moved to HSE06's gap, without excitons, local fields, phonons or spin–orbit coupling", "program": "dft", "known_error": "In our tests on three crystals of molecules or rare-gas atoms the refractive index was 6 to 9% too high, partly because their relaxed cells are denser than the measured ones."}, "notes": ["Local fields, which are strong in a molecule or a molecular ion, would lower the index most along its bonds, and can halve the birefringence, though they hardly changed a carbonate's.", "The onsets rest on HSE06's gap, which is too narrow in such crystals, and leave out excitons, which lower a real edge and so take back much of that error, or reverse it. In our two tests, that gap lay 0.3 and 0.4 eV above the measured edge of absorption.", "Coordinates of k are in the reciprocal axes of the conventional cell.", "The remaining notes are on the crystal's structure and ground state.", "In a crystal of molecules, the gap in r²SCAN+rVV10 was typically 35 to 45% narrower than by G₀W₀ in our tests."], "structure": {"cell": {"a": 9.516, "b": 9.696, "c": 10.035, "alpha": 63.84, "beta": 75.57, "gamma": 82.45}, "sites": [["C", "2i", 0.0465, 0.2944, 0.472], ["C", "2i", 0.0634, 0.8018, 0.6723], ["C", "2i", 0.0995, 0.4464, 0.3633], ["C", "2i", 0.1349, 0.2169, 0.595], ["C", "2i", 0.1454, 0.5737, 0.281], ["C", "2i", 0.1533, 0.8292, 0.0656], ["C", "2i", 0.177, 0.1199, 0.3623], ["C", "2i", 0.2015, 0.7236, 0.196], ["C", "2i", 0.2072, 0.9766, 0.9892], ["C", "2i", 0.2839, 0.1624, 0.5381], ["C", "2i", 0.3081, 0.7179, 0.675], ["C", "2i", 0.2924, 0.1078, 0.4233], ["C", "2i", 0.3093, 0.0202, 0.0404], ["C", "2i", 0.3056, 0.7678, 0.2466], ["C", "2i", 0.3437, 0.5532, 0.7783], ["C", "2i", 0.3593, 0.9149, 0.1686], ["H", "2i", 0.0661, 0.695, 0.4737], ["H", "2i", 0.0776, 0.1148, 0.6848], ["H", "2i", 0.0747, 0.7951, 0.0248], ["H", "2i", 0.1427, 0.2953, 0.6438], ["H", "2i", 0.1698, 0.0582, 0.8887], ["H", "2i", 0.1778, 0.0709, 0.2837], ["H", "2i", 0.2972, 0.7893, 0.7362], ["H", "2i", 0.3509, 0.1356, 0.9796], ["H", "2i", 0.344, 0.6849, 0.3462], ["H", "2i", 0.3954, 0.7582, 0.5734], ["H", "2i", 0.3918, 0.0512, 0.3903], ["H", "2i", 0.4416, 0.9463, 0.2073], ["O", "2i", 0.0595, 0.8648, 0.7537], ["O", "2i", 0.1776, 0.7226, 0.6281], ["O", "2i", 0.3874, 0.1565, 0.5937], ["N", "2i", 0.0496, 0.1953, 0.3933], ["Cl", "2i", 0.2121, 0.4876, 0.954], ["Cl", "2i", 0.3476, 0.4274, 0.6907], ["Cl", "2i", 0.5179, 0.5551, 0.81]], "relaxed_in": "r²SCAN+rVV10", "starting_structure": "a measured one from the Crystallography Open Database"}, "values": {"refractive_index_at_long_wavelengths": 1.76, "electronic_permittivity": 3.09, "refractive_index_at_589_nm": 1.81, "refractive_index_at_589_nm_by_polarisation": {"at 47° from c": 1.64, "at 58° from b": 1.83, "at 33° from a": 1.94}, "birefringence_at_long_wavelengths": 0.25, "birefringence_at_589_nm": 0.301, "abbe_number": 19, "onset_of_direct_absorption_at_1_per_μm_eV": 3.81, "onset_above_band_gap_eV": 0.01, "onset_of_direct_absorption_at_10_per_μm_eV": 4.24, "direct_absorption_at_589_nm_per_μm": 0, "efficiency_of_an_ideal_solar_cell_0.5_μm_thick_by_direct_absorption_percent": 0.2}, "ground_state": {"method": "r²SCAN+rVV10", "program": "dft", "energy_above_hull_meV_per_atom": 353, "magnetic_order": "none"}, "notes_on_the_results": {"notes": ["Every transition is moved up by 0.80 eV, which makes the least direct gap 3.81 eV, as in HSE06. That is also its band gap, to within 0.02 eV.", "The transition across r²SCAN+rVV10's least direct gap, at the zone-boundary point k = (0.5, 0.5, 0), is weak: its Kane energy 2|p|²/m is 0.17 eV, as a mean over polarisations. The first transition at that point whose mean Kane energy is 1 eV or more lies 0.56 eV higher.", "Some polarisation reaches 1 per μm at 3.81 eV, and at 4.56 eV all of them do, a spread of 0.76 eV. The first polarisation lies at 34° from b and the last at 45° from c, 81° apart. In between, the strongest absorption falls back to 1.0 per μm, at 3.99 eV.", "Up to 11 eV, the mean ε₂, smoothed by 0.1 eV, has 5 peaks, of which the lowest in energy and the most prominent are 3.8 at 4.6 eV, 2.0 at 5.4 eV, 2.1 at 6.3 eV and 2.7 at 7.8 eV."]}, "run_times": {"this_property": ["HSE06 single point with band energies (70 atoms, 12 k-points, bands at 7 k-points): 1.8 min on 32 vCPUs (Intel Xeon).", "r²SCAN+rVV10 single point with independent-particle optics (70 atoms, 3×3×3 k-mesh, 304 bands, k·p interpolation between the k-points): 66 s on 16 vCPUs (Intel Xeon).", "r²SCAN+rVV10 single point with independent-particle optics (70 atoms, 3×3×3 k-mesh, 1 k-point for the optics, 102 empty bands): 86 s on 16 vCPUs (Intel Xeon).", "Together these used 97 vCPU-minutes."]}}